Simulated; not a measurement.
{"property": "binding energies and charge levels of a defect pair", "host": "α-quartz SiO₂", "formula": "SiO2", "space_group": "P3_221", "defect": "As on a site of Si next to an interstitial O", "symbol": "As_Si–O_i", "method": "The defects' values and the gaps are calculated by DFT, and not measured. The main ones are the hybrid HSE06's, with PBE0's and r²SCAN's beside them where those were obtained. The program is the DFT code, a plane-wave PAW code, at 420 eV, with one mean-value k-point in each supercell. In every functional the cell is held at r²SCAN's lattice, and the host's sites and the distances between them are r²SCAN's. At each charge r²SCAN relaxed many starts in the small cell (sites, bonds made or broken, spins and random moves), and the best of those in the main cell. HSE06 then relaxed the best few at the charges that might be stable, with further starts where a carrier might settle on one atom. PBE0, whose gap is wider, relaxed HSE06's lowest states again. Charged cells have Kumagai and Oba's correction (Phys. Rev. B 89, 195205), by our own code, with the static permittivity. Band edges are the perfect crystal's in the same functional, a hybrid's from a coarse mesh plus r²SCAN's change to a fine one, and they aren't shifted to the measured gap. As a check of the size, r²SCAN's lowest structures were relaxed again in the large cell. There is no spin–orbit coupling, dispersion term or vibrational energy. Each run's spin is collinear and fixed. Open shells with no net spin were tried only on dangling bonds in a covalent crystal, or where some moments had turned over by themselves. Holes on separate anions were mostly tried only with parallel spins, so their net spin is undecided.", "known_error": "Against 60 measured levels of pairs, most of them in Si and none a deep one in an oxide, this method's HSE06 missed by 0.09 eV on average and by at most 0.42, so close levels or spins may be in the wrong order, and 14 of the 60 came out metastable or at or beyond a band's edge. Against 18 measured binding energies HSE06 missed by 0.21 eV on average and by at most 0.74, nearly always binding too strongly. Other functionals' values weren't checked against measurements. Levels in wide-gap oxides and nitrides are probably less sure, since they move with the share of exact exchange. The large cell moved about 95% of r²SCAN's levels and bindings by 0.09 eV or less, though it tends to move a layered host's further. Searching 61 defects again, with three times the random moves, found a lower state in HSE06 for 5 of them, by 0.2 to 0.5 eV, and at 7 of 183 stable charges.", "definitions": "The two parts are nearest neighbours of their kinds of site, and an interstitial lies beside its partner or on an atom beside it. A binding energy is the separate parts' energy less the pair's, so it's positive where they attract. At a fixed charge the parts share it in the cheapest way that their counted states allow, which may leave a hole (h⁺) or an electron (e⁻) to the crystal. At a given Fermi level each has its own stable charge, and electrons come and go at that level. A neutral defect is the lowest of its neutral state and its charged ones with their carriers given to the crystal, at the band's edge or self-trapped. Each charge has the lowest sites, shape and spin that were found for it, so a level may join states on unlike sites. Levels are thermodynamic. Stable charges, structures and unlabelled values are HSE06's. A level at or just beyond an edge is of a localised state, and may lie inside the real gap, above all where HSE06's is too narrow. Another functional's values are for the same charges, from its own valence band, and may lie outside its own gap. They're left out where no such state was obtained in it, or its lowest isn't counted. A state isn't counted if a carrier has over 30% of its weight spread on the far half of the atoms, so shallow, hydrogen-like levels are missing, and such a donor or acceptor shows as charged across the gap. Nor is one in which the host breaks down at an extreme charge, by joining its anions with more holes than the parts bring or by further atoms leaving their sites, though most that have a milder charge's shape do count, as do most pairs with v_O at +2. Such states weren't searched in full. A state's energy is its cell's less the perfect cell's, with its electrons exchanged at the valence band's top and no reservoir for its atoms. Its nearest atoms are in Å from its middle. An atom's moment is the spin in its share of the cell, which can be a neighbour's dangling bond's. A small v is a vacancy.", "notes_with_values_in_HSE06_unless_they_name_another_method": ["Some of these results are doubtful; see the notes after them."], "band_gap_eV": {"HSE06": 7.78, "PBE0": 8.55, "r2SCAN": 6.6}, "binding_energies": {"at_fixed_charge": [{"reaction": "As_Si(+1) + O_i(0) → As_Si–O_i(+1)", "binding_eV": {"HSE06": 0.09, "PBE0": 0.09, "r2SCAN": 0.12, "r2SCAN_in_the_large_cell": 0.13}}, {"reaction": "As_Si(+1) + O_i(-1) → As_Si–O_i(0)", "binding_eV": {"HSE06": 1.96, "PBE0": 1.96, "r2SCAN": 1.97, "r2SCAN_in_the_large_cell": 1.96}}, {"reaction": "As_Si(0) + O_i(-1) → As_Si–O_i(-1)", "binding_eV": {"HSE06": 3.54, "PBE0": 3.54, "r2SCAN": 3.3, "r2SCAN_in_the_large_cell": 3.32}}, {"reaction": "As_Si(-1) + O_i(-2) → As_Si–O_i(-3)", "binding_eV": {"HSE06": -0.96, "PBE0": -0.95, "r2SCAN": -0.91, "r2SCAN_in_the_large_cell": -0.72}}], "by_fermi_level_in_HSE06": [{"fermi_level": "the valence band's top", "reaction": "As_Si(+1) + O_i(+1) + e⁻ → As_Si–O_i(+1)", "doubt": "Undecided, since in HSE06 it would move by -0.5 eV with the rearranged states that aren't counted.", "binding_eV": {"HSE06": -1.02}}, {"fermi_level": "mid-gap", "reaction": "As_Si(+1) + O_i(0) + 2 e⁻ → As_Si–O_i(-1)", "binding_eV": {"HSE06": 2.74}}, {"fermi_level": "the conduction band's bottom", "reaction": "As_Si(-1) + O_i(-2) → As_Si–O_i(-3)", "binding_eV": {"HSE06": -0.96}}], "between_neutral_defects_in_HSE06": {"binding_eV": {"HSE06": 2.27}, "with_their_carriers_in_the_crystal": []}}, "stable_charges_in_HSE06": [1, 0, -1, -3], "charge_transition_levels": [{"transition": "(+1/0)", "above_valence_band_eV": {"HSE06": 2.27, "PBE0": 2.66, "r2SCAN": 1.25, "r2SCAN_in_the_large_cell": 1.34}, "below_conduction_band_in_HSE06_eV": 5.51}, {"transition": "(0/-1)", "above_valence_band_eV": {"HSE06": 2.86, "PBE0": 3.26, "r2SCAN": 2.1, "r2SCAN_in_the_large_cell": 2.06}, "below_conduction_band_in_HSE06_eV": 4.92}, {"transition": "(-1/-3)", "above_valence_band_eV": {"HSE06": 6.69, "PBE0": 7.08, "r2SCAN": 5.75, "r2SCAN_in_the_large_cell": 5.7}, "below_conduction_band_in_HSE06_eV": 1.09}], "levels_of_metastable_charges_between": [{"transition": "(-1/-2)", "above_valence_band_eV": {"HSE06": 7.14, "r2SCAN": 6.08}, "below_conduction_band_in_HSE06_eV": 0.65}, {"transition": "(-2/-3)", "above_valence_band_eV": {"HSE06": 6.25, "r2SCAN": 5.42}, "below_conduction_band_in_HSE06_eV": 1.53}], "parts_alone": {"As_Si": {"stable_charges_in_HSE06": [1, -1], "charge_transition_levels": [{"transition": "(+1/-1)", "above_valence_band_eV": {"HSE06": 4.39, "PBE0": 4.78, "r2SCAN": 3.46, "r2SCAN_in_the_large_cell": 3.47}, "below_conduction_band_in_HSE06_eV": 3.39}], "levels_of_metastable_charges_between": [{"transition": "(+1/0)", "above_valence_band_eV": {"HSE06": 4.45, "PBE0": 4.84, "r2SCAN": 3.43, "r2SCAN_in_the_large_cell": 3.41}, "below_conduction_band_in_HSE06_eV": 3.34}, {"transition": "(0/-1)", "above_valence_band_eV": {"HSE06": 4.33, "PBE0": 4.72, "r2SCAN": 3.5, "r2SCAN_in_the_large_cell": 3.53}, "below_conduction_band_in_HSE06_eV": 3.45}]}, "O_i": {"stable_charges_in_HSE06": [1, 0, -1, -2], "charge_transition_levels": [{"transition": "(+1/0)", "above_valence_band_eV": {"HSE06": 1.12, "PBE0": 1.51, "r2SCAN": 0.28, "r2SCAN_in_the_large_cell": 0.25}, "below_conduction_band_in_HSE06_eV": 6.67}, {"transition": "(0/-1)", "above_valence_band_eV": {"HSE06": 4.13, "PBE0": 4.53, "r2SCAN": 3.1, "r2SCAN_in_the_large_cell": 3.17}, "below_conduction_band_in_HSE06_eV": 3.65}, {"transition": "(-1/-2)", "above_valence_band_eV": {"HSE06": 4.56, "PBE0": 4.95, "r2SCAN": 3.79, "r2SCAN_in_the_large_cell": 3.83}, "below_conduction_band_in_HSE06_eV": 3.22}]}}, "states": [{"method": "HSE06", "charge": 2, "stable_for_fermi_levels_eV": null, "net_spin_μB": 1, "structure": "One As lies 0.74 Å from a 4-fold site of Si, with 4 O at 1.64 to 1.88 Å. One O lies 0.73 Å from a 2-fold site of O, with 1 O at 1.29 Å and 1 As at 1.88 Å. Those two atoms are 1.88 Å apart. Its largest moments, in μB, are 0.52 on O and 0.41 on O.", "energy_eV": {"HSE06": -4780.129}, "of_which_Kumagai_Oba_correction_eV": 1.659}, {"method": "HSE06", "charge": 1, "stable_for_fermi_levels_eV": [0.0, 2.27], "net_spin_μB": 0, "structure": "One As lies 0.37 Å from a 4-fold site of Si, with 4 O at 1.66 to 1.71 Å. One O lies 0.83 Å from a 2-fold site of O, with 1 O at 1.44 Å and 1 As at 1.71 Å. Those two atoms are 1.72 Å apart.", "energy_eV": {"HSE06": -4780.535}, "of_which_Kumagai_Oba_correction_eV": 0.482, "nearest_atoms": ["As 0.20 0.70 0.45", "O -0.20 -0.70 -0.45", "O 0.66 -0.45 -1.58", "O 1.81 0.84 0.82", "O -0.20 2.08 -0.38", "O -0.68 0.35 1.82"], "next_state_found": {"method": "HSE06", "higher_by_eV": {"HSE06": 0.19}, "net_spin_μB": 0, "structure": "One As lies 0.40 Å from a 4-fold site of Si, with 4 O at 1.66 to 1.72 Å. One O lies 0.80 Å from a 2-fold site of O, with 1 O at 1.42 Å and 1 As at 1.72 Å. Those two atoms are 1.72 Å apart."}}, {"method": "HSE06", "charge": 0, "stable_for_fermi_levels_eV": [2.27, 2.86], "net_spin_μB": 1, "structure": "One O lies between the sites, with 1 As at 1.71 Å and 4 O at 2.19 to 2.72 Å. One As lies on a 4-fold site of Si, with 5 O at 1.71 to 1.78 Å. Those two atoms are 1.71 Å apart. Its largest moments, in μB, are 0.82 on O and 0.17 on O.", "energy_eV": {"HSE06": -4778.266}, "of_which_Kumagai_Oba_correction_eV": 0, "nearest_atoms": ["O 0.28 0.81 -0.04", "As -0.28 -0.81 0.04", "O -0.27 -2.01 -1.17", "O -1.21 -1.40 1.36", "O 1.30 -1.24 0.66", "O -1.66 0.02 -0.71", "O -3.01 0.21 -2.82"], "next_state_found": {"method": "HSE06", "higher_by_eV": {"HSE06": 0.19}, "net_spin_μB": 1, "structure": "One O lies between the sites, with 1 As at 1.74 Å, 1 Si at 1.92 Å and 3 O at 2.02 to 2.48 Å. One As lies on a 4-fold site of Si, with 5 O at 1.70 to 1.86 Å. Those two atoms are 1.74 Å apart. Its largest moments, in μB, are 0.53 on O and 0.48 on O."}}, {"method": "HSE06", "charge": -1, "stable_for_fermi_levels_eV": [2.86, 6.69], "net_spin_μB": 0, "structure": "One O lies between the sites, with 1 Si at 1.70 Å and 1 As at 1.77 Å. One As lies 0.34 Å from a 4-fold site of Si, with 5 O at 1.72 to 1.79 Å. Those two atoms are 1.77 Å apart.", "energy_eV": {"HSE06": -4775.401}, "of_which_Kumagai_Oba_correction_eV": 0.221, "nearest_atoms": ["O 0.45 -0.76 -0.05", "As -0.45 0.76 0.05", "Si 0.80 -1.03 1.60", "O 0.03 0.66 1.69", "O 0.48 1.55 -1.18", "O -1.77 0.04 -0.85", "O -1.50 2.18 0.37", "O 1.31 -2.58 1.18", "O 3.12 -4.24 0.65"], "next_state_found": {"method": "HSE06", "higher_by_eV": {"HSE06": 0.11}, "net_spin_μB": 0, "structure": "One O lies between the sites, with 1 As at 1.72 Å, 1 Si at 1.80 Å and 1 O at 2.27 Å. One As lies on a 4-fold site of Si, with 5 O at 1.72 to 1.77 Å and 1 Si at 2.63 Å. One O lies between the sites, with 1 Si at 1.73 Å and 1 As at 1.76 Å. A 2-fold site of O is empty, 1.30 Å from the O, 1.38 Å from the As and 1.02 Å from the O."}}, {"method": "HSE06", "charge": -2, "stable_for_fermi_levels_eV": null, "net_spin_μB": 1, "structure": "One O lies between the sites, with 1 Si at 1.74 Å and 1 As at 1.78 Å. One As lies 0.40 Å from a 4-fold site of Si, with 5 O at 1.78 to 1.99 Å. One O lies between the sites, with 1 Si at 1.70 Å and 1 As at 1.83 Å. A 2-fold site of O is empty, 1.40 Å from the O, 1.28 Å from the As and 1.02 Å from the O. Its largest moments, in μB, are 0.40 on As, 0.15 on O, 0.14 on O, 0.12 on O and 0.11 on O.", "energy_eV": {"HSE06": -4768.265}, "of_which_Kumagai_Oba_correction_eV": 1.16}, {"method": "HSE06", "charge": -3, "stable_for_fermi_levels_eV": [6.69, 7.78], "net_spin_μB": 0, "structure": "One O lies between the sites, with 1 Si at 1.67 Å and 1 As at 1.80 Å. One O lies between the sites, with 2 Si at 1.66 to 1.76 Å. One As lies 0.54 Å from a 4-fold site of Si, with 4 O at 1.80 to 2.22 Å. A 2-fold site of O is empty, 1.49 Å from the O, 1.73 Å from the O and 1.09 Å from the As.", "energy_eV": {"HSE06": -4762.012}, "of_which_Kumagai_Oba_correction_eV": 2.702, "nearest_atoms": ["O -0.82 -0.70 -0.54", "O -0.26 1.63 0.13", "As 0.72 -0.95 0.36", "Si -1.48 2.69 0.52", "Si -1.07 0.81 -1.19", "O 0.82 -2.55 -0.48", "O -0.07 -1.71 1.84", "O 2.78 -1.48 1.02", "O -2.28 1.90 -0.83", "O -1.98 -0.01 -2.44"], "next_state_found": {"method": "HSE06", "higher_by_eV": {"HSE06": 0.24}, "net_spin_μB": 0, "structure": "One O lies between the sites, with 1 Si at 1.73 Å and 1 As at 1.75 Å. One As lies 0.44 Å from a 4-fold site of Si, with 3 O at 1.75 to 1.88 Å. One O lies between the sites, with 2 Si at 1.67 to 1.77 Å. A 2-fold site of O is empty, 1.19 Å from the O, 1.24 Å from the As and 1.49 Å from the O."}}], "search": {"charges_tried": [-5, -4, -3, -2, -1, 0, 1, 2], "r2SCAN_relaxations_in_the_small_cell": 494, "r2SCAN_relaxations_in_the_main_cell": 66, "HSE06_relaxations": 39}, "host_crystal": {"lattice": "relaxed in r²SCAN", "primitive_cell_Å": ["4.9208 0.0000 0.0000", "-2.4604 4.2615 0.0000", "0.0000 0.0000 5.4165"], "atoms_Å": ["Si 2.3079 0.0000 3.6110", "Si -1.1539 1.9987 1.8055", "Si 1.3064 2.2628 0.0000", "O -1.0889 3.1153 2.9720", "O 0.3069 1.7608 1.1665", "O 0.7820 3.6469 4.7775", "O 3.2424 0.6146 2.4444", "O 1.3715 1.1462 4.2499", "O 2.7673 2.5007 0.6389"], "static_permittivity_in_r2SCAN_xx_yy_zz": [4.4, 4.4, 4.6], "supercells": {"small": {"atoms": 72, "nearest_image_Å": 10.1}, "main": {"atoms": 144, "nearest_image_Å": 13, "matrix": [[-2, 1, 0], [-2, -3, 0], [2, 1, 2]], "k_point": [0.23, -0.23, -0.25]}, "large": {"atoms": 288, "nearest_image_Å": 16.9}}}, "notes_on_the_results": {"notes_with_values_in_HSE06_unless_they_name_another_method": ["As_Si–O_i(-3) has more of the host's atoms off their sites than at -1, so its further carriers may be held by the rearranged host as much as by the defect.", "As_Si–O_i(-3) has a charge correction of 2.7 eV, so its energy is less sure.", "O_i(+2) has a state in which atoms of the host have joined or left their sites to take the further holes, which isn't counted. It would lie under the less positive charges for a Fermi level below 0.49 eV."]}, "run_times": ["search of many r²SCAN relaxations, four at a time, in the small cell, 12 runs (72 to 73 atoms): 710 to 1,682 s each on 16 vCPUs (AMD EPYC).", "r²SCAN relaxation, in the main cell, 67 runs: 29 to 327 s each on 8 vCPUs (AMD EPYC, Intel Xeon).", "HSE06 band edges, in the primitive cell (9 atoms): 14 s on 32 vCPUs (AMD EPYC).", "r²SCAN band edges, in the primitive cell, 2 runs (9 atoms): 5 to 16 s each on 32 vCPUs (AMD EPYC).", "HSE06 relaxation, in the main cell, 40 runs: 5 to 24 s each on one H100.", "r²SCAN relaxation, in the large cell: 27 s on 32 vCPUs (AMD EPYC).", "r²SCAN relaxation, in the large cell, 4 runs: 6 to 9 s each on one H100.", "PBE0 relaxation, in the main cell, 5 runs: 5 to 9 s each on one H100.", "PBE0 band edges, in the primitive cell (9 atoms): 12 s on 32 vCPUs (AMD EPYC)."]}